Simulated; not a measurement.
{"film": "amorphous Al₂SiO₅", "guest": "Pb", "method": "Plane-wave PAW DFT in our DFT code, at Γ, in fixed periodic cells with one added atom of the guest. Many starts were proposed by a learned potential, and r²SCAN found every structure here, with a cutoff of 330 eV, coarse grids and a held total spin. Energies are single points at those structures, with a free spin and the program's search for lower electronic states, in r²SCAN, r²SCAN+rVV10 and PBEsol at 570 eV, and in HSE06 and DD-PBE0 at 510 eV. (The cutoffs are smooth, and the program's warnings quote their upper ends, 10% higher.) Another method may prefer another site, spin or path than r²SCAN's. DD-PBE0 is PBE0 with 1/ε∞ of exact exchange, here 0.39. A full shell with a wide gap was tested for a magnetic state only in r²SCAN. There is no spin–orbit coupling, and no thermal or zero-point term. A cell's highest filled and lowest empty Kohn–Sham levels are given where they lie at the guest, shifted for its images, which can put them outside the gap.", "cells": "The film is modelled by 6 periodic cells, with no surface, which were chosen from 8 for a low energy, a wide gap and few dangling bonds. First the learned potential PET-MAD-S 1.6 quenched them from the melt at a median rate of about 70 K/ps, with springs to keep hot anions from pairing. r²SCAN, in an earlier build of our DFT code, then aged each by keeping whichever of over 100 local disturbances lowered it, and r²SCAN+rVV10 relaxed it to zero stress. This record uses 2 of them.", "check_against_measurements": "We found no measured energy of solution or charge level to check these against. Ten ions' bonds in silica, two silicate glasses and As₂Se₃ were a mean of 3.7% from those in X-ray absorption, and mostly too long, which missed our mark of 3%. The measured ions have compensating charges nearby, which these lack, and six are in a glass of another composition.", "known_errors": "Cells scatter by a median 0.14 eV, and in 10 trials another seed's first search moved the stablest energy by a mean of 0.15 eV (each about 6% of a typical one), and at worst by 0.65 eV. In cells four times as large, 9 energies at charge +1 moved by a mean of 0.02 eV (about 1%), 16 at +2 by 0.10 eV (2%), and 10 at higher charges by 0.25 eV (5%), and at worst by 0.53 eV. About a tenth of charged sites have a potential that is centred away from the guest, and can be further off. VASP's r²SCAN, at the same structures, differed from 21 energies of solution by a mean of 0.04 eV (1.5%). A search twice as hard found a site over 0.1 eV lower for 16 of 81 charges, and ended that much higher for 3. Real films have rarer and deeper sites, and other defects, than a few small cells do, and their density may differ.", "film_alone": {"atoms_in_a_cell": {"Al": 28, "O": 70, "Si": 14}, "density_g_per_cm3": 2.85, "r²SCAN_permittivity_at_Γ_as_a_median_of_three_cells": {"static": 6.53, "optical": 2.55}, "gap_at_Γ_eV": {"r²SCAN": 4.64, "r²SCAN+rVV10": 4.55, "PBEsol": 3.92, "HSE06": 5.75, "DD-PBE0": 7.94}}, "definitions": "An energy of solution is that of moving one atom from its own crystal (fcc Pb, relaxed in each semilocal method on a dense mesh), or from the vacuum, to the lowest site found in a cell. Any electrons go to or from the middle of that method's gap. A real contact sets another Fermi level, and each eV higher adds the charge × 1 eV, so a negative energy needn't mean that the metal dissolves. A charge is the whole cell's, and needn't be the guest's oxidation state. Its images are corrected by Kumagai and Oba's scheme. Charges from 0 to +3 were tried. A learned potential relaxed over 100 starts in a cell, in its voids and its bonds, and at each charge r²SCAN relaxed the lowest few and some others. In cell 1 r²SCAN also started from low sites found there for W, Mo and Mn. In cell 2 r²SCAN also started from low sites found there for Ca, Mg and Ir. The guest replaces no atom, so a slow reaction with the film could end lower. A charge has values only if r²SCAN leaves no loose electron, hole or spin in the film in at least half of the cells, though the film's own bonds may take up or give a pair of electrons. A level under 0 or over the gap lies in a band. Two of the film's atoms count as bonded up to 0.33 Å over their covalent radii's sum, unless both are Si, Ge, B or P and they share two or more N, O or C neighbours. A bond is listed as broken or made only if their distance also changes by over 0.5 Å, and a metal's contacts with metals, Si or Ge aren't listed.", "stablest_charge_at_mid-gap": {"r²SCAN": "+2", "r²SCAN+rVV10": "+2", "PBEsol": "+2", "HSE06": "+2", "DD-PBE0": "+2"}, "its_mean_energy_of_solution_eV": {"from_its_crystal": {"r²SCAN": 0.54, "r²SCAN+rVV10": 0.25, "PBEsol": 0.39}, "from_the_free_atom": {"r²SCAN": -2.27, "r²SCAN+rVV10": -2.85, "PBEsol": -2.95, "HSE06": -2.45, "DD-PBE0": -2.8}}, "references'_moments_μB": {"the_free_atom": 2.0}, "mean_charge_levels_over_the_valence_edge_eV": {"r²SCAN": {"+2/+1": 3.23, "+1/0": 3.36}, "r²SCAN+rVV10": {"+2/+1": 3.22, "+1/0": 3.35}, "PBEsol": {"+2/0": 2.98}, "HSE06": {"+2/+1": 4.06, "+1/0": 4.14}, "DD-PBE0": {"+2/+1": 5.28, "+1/0": 5.44}}, "methods_agree_on": {"the_stablest_charge": true, "the_sign_from_its_crystal": true, "the_sign_from_the_free_atom": true}, "by_charge": {"0": {"mean_from_its_crystal_eV": {"r²SCAN": 2.5, "r²SCAN+rVV10": 2.27, "PBEsol": 2.43}, "mean_from_the_free_atom_eV": {"r²SCAN": -0.32, "r²SCAN+rVV10": -0.83, "PBEsol": -0.91, "HSE06": -0.01, "DD-PBE0": -0.01}, "r²SCAN_lowest_sites": {"cell 1": {"from_its_crystal_eV": 2.97, "film's_bonds_changed": {"broken": {"Al–O": 1}, "made": {"Al–O": 2}}, "neighbours_Å": "O 2.44, O 2.52, O 2.56, Al 2.71", "guest's_Bader_charge_e": 0.36, "cell's_moment_μB": 0, "highest_filled_level": {"over_the_film's_valence_edge_eV": 3.44, "share_on_the_guest": 0.38}, "atoms_within_3.6_Å_of_the_guest_xyz": "O 0.84 -1.60 -1.64; O 0.58 -0.53 2.40; O -1.87 0.60 1.64; Al -2.21 -1.10 1.12; O -1.41 -0.44 -2.33; O -0.56 2.87 0.05; Si -0.12 -1.25 -2.90; O 2.85 1.25 -0.67; O 2.62 0.96 1.88; Si 1.52 0.70 3.02"}, "cell 2": {"from_its_crystal_eV": 2.03, "film's_bonds_changed": {"broken": {"Si–O": 1}, "made": {"Al–O": 1, "Si–O": 1}}, "neighbours_Å": "O 2.26, O 2.57, Al 2.95", "guest's_Bader_charge_e": 0.41, "cell's_moment_μB": 0, "highest_filled_level": {"over_the_film's_valence_edge_eV": 3.07, "share_on_the_guest": 0.41}, "atoms_within_3.6_Å_of_the_guest_xyz": "O 1.17 -0.40 -1.89; O -0.08 -2.48 0.66; O -0.51 2.74 0.43; Al 1.78 0.24 2.35; O -2.90 1.19 0.38; O 1.16 -1.52 2.79; Si 1.18 -2.71 1.65; Al -1.82 -2.80 0.97; O 1.35 2.14 2.41; Al 1.06 3.20 0.92; O -2.88 -0.12 -2.02; Al 0.41 -0.65 -3.48"}}}, "+1": {"mean_from_its_crystal_eV": {"r²SCAN": 1.45, "r²SCAN+rVV10": 1.2, "PBEsol": 1.47}, "mean_from_the_free_atom_eV": {"r²SCAN": -1.36, "r²SCAN+rVV10": -1.9, "PBEsol": -1.87, "HSE06": -1.27, "DD-PBE0": -1.49}, "r²SCAN_lowest_sites": {"cell 1": {"from_its_crystal_eV": 1.7, "charge_correction_in_that_eV": 0.31, "film's_bonds_changed": {"made": {"Al–O": 1}}, "neighbours_Å": "O 2.42, O 2.50, O 2.53, O 2.70", "guest's_Bader_charge_e": 0.93, "cell's_moment_μB": 1.0, "guest's_Hirshfeld_moment_μB": 0.48, "highest_filled_level": {"over_the_film's_valence_edge_eV": 2.34, "share_on_the_guest": 0.41}, "lowest_empty_level": {"over_the_film's_valence_edge_eV": 3.89, "share_on_the_guest": 0.37}, "atoms_within_3.6_Å_of_the_guest_xyz": "O 0.80 -1.64 -1.59; O 0.50 -0.60 2.38; O -1.97 0.47 1.51; O -1.44 -0.50 -2.23; O -0.61 2.75 0.04; Al -2.42 -1.21 1.20; O 2.67 1.20 -0.69; Si -0.20 -1.34 -2.85; O 2.50 0.87 1.86; Si 1.45 0.61 3.04; O -3.04 -1.88 -0.33"}, "cell 2": {"from_its_crystal_eV": 1.21, "charge_correction_in_that_eV": 0.26, "film's_bonds_changed": {"broken": {"Si–O": 1}, "made": {"Al–O": 1, "Si–O": 1}}, "neighbours_Å": "O 2.21, O 2.58, Al 3.17", "guest's_Bader_charge_e": 0.86, "cell's_moment_μB": 1.0, "guest's_Hirshfeld_moment_μB": 0.5, "highest_filled_level": {"over_the_film's_valence_edge_eV": 1.83, "share_on_the_guest": 0.45}, "lowest_empty_level": {"over_the_film's_valence_edge_eV": 3.32, "share_on_the_guest": 0.45}, "atoms_within_3.6_Å_of_the_guest_xyz": "O 1.12 -0.41 -1.86; O -0.08 -2.50 0.62; O -0.47 2.66 0.42; O -2.80 1.14 0.39; Al 1.89 0.22 2.53; O 1.16 -1.45 2.63; Si 1.19 -2.73 1.59; O -2.76 -0.14 -1.94; O 1.33 2.01 2.38; Al 1.07 3.19 0.93; Al -1.81 -2.86 0.96; Al 0.39 -0.69 -3.47; Al -2.16 2.78 0.68"}}}, "+2": {"mean_from_its_crystal_eV": {"r²SCAN": 0.54, "r²SCAN+rVV10": 0.25, "PBEsol": 0.39}, "mean_from_the_free_atom_eV": {"r²SCAN": -2.27, "r²SCAN+rVV10": -2.85, "PBEsol": -2.95, "HSE06": -2.45, "DD-PBE0": -2.8}, "r²SCAN_lowest_sites": {"cell 1": {"from_its_crystal_eV": 0.5, "charge_correction_in_that_eV": 0.83, "film's_bonds_changed": {"broken": {"Al–O": 4, "Si–O": 1}, "made": {"Al–O": 2, "Si–O": 1}}, "neighbours_Å": "O 2.30, O 2.41, O 2.50, O 2.65", "guest's_Bader_charge_e": 1.45, "cell's_moment_μB": 0, "atoms_within_3.6_Å_of_the_guest_xyz": "O -0.16 1.93 1.24; O 2.09 -0.36 1.15; O 0.63 2.02 -1.34; O 1.00 -2.38 -0.59; O -2.91 -0.15 -0.07; O -1.55 0.78 -2.36; O 0.49 -1.95 2.20; Si -0.17 1.55 -2.69; O -1.67 -1.86 -1.92; Al 0.82 3.05 0.15; Al -0.74 -3.03 -0.87; O -2.05 -0.96 2.31; O 0.56 0.11 -3.19; Al 2.16 -2.29 0.99; Si -1.10 -2.30 2.11; O -1.46 -2.90 0.69; Si -0.09 1.85 2.90; O 2.54 2.40 0.57; O 0.63 0.59 3.44"}, "cell 2": {"from_its_crystal_eV": 0.58, "charge_correction_in_that_eV": 0.92, "film's_bonds_changed": {"broken": {"Si–O": 1}, "made": {"Si–O": 1}}, "neighbours_Å": "O 2.23, O 2.49, O 2.68", "guest's_Bader_charge_e": 1.46, "cell's_moment_μB": 0, "lowest_empty_level": {"over_the_film's_valence_edge_eV": 3.37, "share_on_the_guest": 0.44}, "atoms_within_3.6_Å_of_the_guest_xyz": "O 1.29 -0.48 -1.75; O 0.00 -2.36 0.78; O 1.78 -0.91 1.79; O -0.26 2.69 0.57; O -2.50 1.13 0.49; O -2.40 -0.13 -1.74; Si 1.42 -2.47 1.55; Al -1.95 2.80 0.80; Al 0.57 -0.72 -3.39; Al -1.67 -2.91 1.07; O -2.95 -1.67 0.99; Al -3.20 -0.01 1.59; O 1.63 2.04 2.45"}}}}, "charges_with_no_value": {"+3": "In r²SCAN a hole lies in the film, or in a new bond between its anions, in most or all of the cells."}, "run_times": ["the guest's starting places, by geometry alone, 2 runs: 6 to 9 s each on 4 vCPUs (AMD EPYC 9755).", "relaxations with a learned potential, and not DFT, 16 runs (113 atoms): 3 to 18 s each on one shared H100.", "relaxations at each charge, in r²SCAN at the searches' cutoff, in our DFT code, 2 runs (113 atoms): 73 to 123 s each on one H100.", "relaxations at each charge, in r²SCAN at the searches' cutoff, in our DFT code, 7 runs (113 atoms): 175 to 728 s each on 4 vCPUs (AMD EPYC 9755).", "relaxations of the film with the guest taken out, in r²SCAN at the searches' cutoff, in our DFT code, 3 runs (112 atoms): 193 to 393 s each on 4 vCPUs (AMD EPYC 9755).", "single points in r²SCAN, with the search for lower states, in our DFT code, 2 runs (112 atoms): 45 to 123 s each on 8 vCPUs (AMD EPYC 9755).", "single points in r²SCAN, then r²SCAN+rVV10, then PBEsol, with the search for lower states, in our DFT code, 8 runs (112 to 113 atoms): 40 to 216 s each on 8 vCPUs (AMD EPYC, AMD EPYC 9755).", "single points in HSE06, then DD-PBE0, with the search for lower states, in our DFT code, 2 runs (112 atoms): 13 to 15 s each on one H200.", "single points in HSE06, then DD-PBE0, with the search for lower states, in our DFT code, 6 runs (113 atoms): 14 to 32 s each on one H100.", "the free atom in r²SCAN, in our DFT code (1 atoms): 520 s on 8 vCPUs (AMD EPYC).", "the free atom in r²SCAN+rVV10, in our DFT code (1 atoms): 533 s on 8 vCPUs (AMD EPYC).", "the free atom in PBEsol, in our DFT code (1 atoms): 472 s on 8 vCPUs (AMD EPYC).", "the free atom in HSE06, in our DFT code (1 atoms): 110 s on 8 vCPUs (AMD EPYC).", "the free atom in DD-PBE0, in our DFT code (1 atoms): 110 s on 8 vCPUs (AMD EPYC 9755).", "the guest's own crystal, relaxed in r²SCAN, in our DFT code (1 atoms): 16 s on 8 vCPUs (AMD EPYC).", "the guest's own crystal, relaxed in r²SCAN+rVV10, in our DFT code (1 atoms): 16 s on 8 vCPUs (AMD EPYC).", "the guest's own crystal, relaxed in PBEsol, in our DFT code (1 atoms): 12 s on 8 vCPUs (AMD EPYC)."]}